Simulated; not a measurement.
{"compound": "Fe2(C5H10Se2)(CO)6", "formula": "C11H10Fe2O6Se2", "g_per_mol": 507.8, "ligands_with_charges_guessed_from_their_bond_lengths": {"C5H10Se2": "CC(C)(C[Se-])C[Se-], bound by 2 Se to 2 metal atoms", "CO": "[C-]#[O+], bound by 1 C"}, "crystal": "The start is a measured structure (at 133 K, Trautwein et al., 2015, doi:10.1039/c5dt01387a; COD 7036736). As it's used here, it's in Pnma and is made of molecules, with 12 C11H10Fe2O6Se2 in a primitive cell.", "method": "Plane-wave PAW DFT in VASP 6.6.1, at 520 eV, without spin–orbit coupling. rev-vdW-DF2 relaxed the crystal, with its cell and in its starting symmetry unless a mode at Γ proved clearly unstable, and the free molecule. r²SCAN-D4, r²SCAN+rVV10 and, in all but the dearest crystals, PBE0-D4 are single points on those structures. The compound is taken to stay this crystal and to evaporate whole: melting, other crystal forms, the loss of a ligand and decomposition weren't calculated, so a value doesn't show that it can be sublimed. Each molecule is in a cube that keeps it over 9 Å from its images, with a dipole correction. The crystal's k-mesh is 2×2×1 for its energies, in a primitive cell of 9.1×10.1×51.1 Å, and repeats over at least 10.5 Å for its relaxation. This crystal has no PBE0-D4, as it would probably have taken over 10 hours on the one machine of 32 CPUs that a run has. No larger or smaller molecule was tried in the vapour. Its vibrations weren't calculated, so it has no vapour pressure, and the crystal's stability is untested.", "known_errors": ["In a check against measurements, rev-vdW-DF2 met our marks for enthalpies and temperatures, but missed our mark for changes between like compounds. They're mostly halides, carbonyls, cyclopentadienyls and β-diketonates, with no amide or alkoxide. Some vibrations, single points and gases' shapes were redone after its first scores.", "On 69 measured crystals the enthalpy's mean error was 13% in rev-vdW-DF2, 13% in r²SCAN-D4, 19% in r²SCAN+rVV10 and 11% in PBE0-D4, with biases of +8%, +3%, +17% and +3%. Part of that is the measurements', as two of one compound differ by 13% on average, in the 39 that have several. In rev-vdW-DF2 the change between 92 like pairs was off by 14 kJ/mol (81% of its mean size), with the right sign in 40 of the 53 changes of 10 kJ/mol or more.", "On 29, the kelvins at which a measured pressure is reached were off by 8%, 12%, 8% and 12%, in that order of methods, and the pressures by a mean 1.0, 1.6, 1.0 and 1.7 powers of ten. For the 16 metal-organics, hypothetical packings included, log10 of the calculated pressure over the measured one averaged +1.2, +1.9, +0.1 and +2.4, and 9 M(acac)3's entropies of sublimation were 12 to 20% too high, which r²SCAN+rVV10's high enthalpies offset.", "Hypothetical packings were off by 24% in 25 enthalpies and 15% in 6 temperatures, in rev-vdW-DF2. The worst temperature, ZrBr4's, was off by -44%.", "A second DFT program, our DFT code, repeated 44 early crystals' static energies on the same structures. It differed by a mean 1.5% in r²SCAN+rVV10, but was always lower in rev-vdW-DF2: by 4 to 7% for compounds with carbon, and by up to 18% for halides.", "In small crystals, 680 eV (six tested) or finer grids (five) moved the static energies by 0.6% at most. Another 3 Å on the least vacuum and the mesh's least repeat (eleven) moved them by up to 0.3%, or 2% in SbI3. A larger cell for the vibrations moved six crystals' entropies by up to 1.6%, and their lowest optical modes by up to 7%, but in 39 whose first cell had forces of over 0.04 eV/Å it moved the entropy by up to 6%, and in 17 of those a low mode by 10 to 58%. ", "For a random 30 early molecules of over 35 atoms, a longer search of the gas's shapes, from another seed, gained at most 0.6 kJ/mol (0.3% of the static energy). "], "spin": {"net_unpaired_electrons": "0", "about": "No other spin of the crystal's own molecule was calculated."}, "sublimation": [{"change": "Fe2(C5H10Se2)(CO)6, crystal → Fe2(C5H10Se2)(CO)6, gas", "static_energy_kJ_per_mol": {"rev-vdW-DF2": 109.6, "r²SCAN-D4": 103.6, "r²SCAN+rVV10": 118.2, "range": "14.6 kJ/mol, 13% of their mean size"}, "enthalpy_at_298_K_kJ_per_mol_guessed_as_2RT_less": {"rev-vdW-DF2": 104.7, "r²SCAN-D4": 98.6, "r²SCAN+rVV10": 113.2, "range": "14.6 kJ/mol, 14% of their mean size"}}], "parts_of_the_first_static_energy_kJ_per_mol": {"parting_the_rigid_molecules_in_rev-vdW-DF2": 112.4, "their_relaxing_in_the_gas_in_rev-vdW-DF2": -2.7, "the_D4_term_of_r²SCAN-D4": 68.6}, "in_rev-vdW-DF2": {"mean_bonds_Å": {"measured": {"Fe–C": 1.795, "Fe–Se": 2.382, "Fe to Fe (bridged, and perhaps no bond)": 2.535}, "relaxed_crystal": {"Fe–C": 1.766, "Fe–Se": 2.398, "Fe to Fe (bridged, and perhaps no bond)": 2.537}, "gas": {"Fe–C": 1.768, "Fe–Se": 2.389, "Fe to Fe (bridged, and perhaps no bond)": 2.543}}, "crystal": {"density_g_per_cm3": 2.155, "short_contacts_between_molecules_Å": {"O···H": 2.46, "O···C": 3.06, "C···H": 2.78, "Fe···O": 3.93}, "space_group": "Pnma", "hall_symbol": "-P 2ac 2n", "cell_Å_and_degrees": [9.094, 10.116, 51.054, 90.0, 90.0, 90.0], "fractional_sites": "Se 0.6612 0.4103 0.3337; Se 0.2540 0.9106 0.3307; Se 0.2241 0.0907 0.4965; Fe 0.5779 0.2500 0.3651; Fe 0.8386 0.2500 0.3479; Fe 0.3243 0.7500 0.2984; Fe 0.0715 0.7500 0.3192; Fe 0.4115 0.2500 0.4875; Fe 0.1659 0.2500 0.4634; O 0.2556 0.2500 0.3681; O 0.6403 0.4549 0.4039; O 0.9812 0.4555 0.3794; O 0.0362 0.2500 0.3027; O 0.6455 0.7500 0.2927; O 0.2519 0.5447 0.2600; O 0.9253 0.5403 0.2895; O 0.9027 0.7500 0.3681; O 0.6316 0.2500 0.5294; O 0.5537 0.4615 0.4577; O 0.2238 0.0442 0.4243; O 0.8439 0.2500 0.4660; C 0.3831 0.2500 0.3657; C 0.6121 0.3742 0.3885; C 0.9236 0.3750 0.3668; C 0.9577 0.2500 0.3207; C 0.3715 0.2500 0.2976; C 0.5295 0.2500 0.2577; C 0.6131 0.3745 0.2962; C 0.5306 0.2500 0.2879; C 0.5186 0.7500 0.2960; C 0.2836 0.6255 0.2752; C 0.9823 0.6237 0.3014; C 0.9677 0.7500 0.3485; C 0.5532 0.7500 0.3648; C 0.4025 0.7500 0.4057; C 0.3123 0.8749 0.3678; C 0.3959 0.7500 0.3754; C 0.5390 0.2500 0.5136; C 0.4974 0.3771 0.4694; C 0.1992 0.1248 0.4399; C 0.9721 0.2500 0.4649; C 0.2616 0.2500 0.5599; C 0.9892 0.2500 0.5644; C 0.0993 0.1251 0.5281; C 0.1175 0.2500 0.5445; H 0.3638 0.2500 0.3190; H 0.3129 0.3377 0.2903; H 0.6418 0.2500 0.2496; H 0.4721 0.1617 0.2502; H 0.5497 0.4633 0.2908; H 0.7213 0.3806 0.2866; H 0.5563 0.7500 0.3433; H 0.6132 0.8376 0.3717; H 0.4610 0.8382 0.4129; H 0.2915 0.7500 0.4142; H 0.3778 0.9632 0.3726; H 0.2067 0.8821 0.3782; H 0.3582 0.2500 0.5471; H 0.2675 0.3382 0.5725; H 0.8820 0.2500 0.5544; H 0.9958 0.1619 0.5771; H 0.1218 0.0370 0.5401; H 0.9866 0.1176 0.5202"}, "gas": {"Fe2(C5H10Se2)(CO)6": {"search": "The learned potential OrbMol-v2 relaxed 40 shaken starts, with any groups turned, and no other isomer tried. DFT relaxed the shape that it has in the crystal's start, and the potential's lowest. They ended within 0.3 kJ/mol.", "ligand_atoms_at_bonding_distance": "Fe has 3 C and 2 Se (×2)", "dipole_D": 5.74, "structure_Å": "Se 1.512 0.713 -0.336; Se -0.995 -1.339 -0.354; Fe -0.852 1.045 -0.451; Fe 0.238 -0.303 1.409; O -1.570 1.948 -3.145; O -0.343 3.710 0.653; O -3.573 1.067 0.630; O 1.247 1.764 3.229; O -2.004 -0.895 3.205; O 2.044 -2.518 2.039; C -1.255 1.553 -2.097; C -0.535 2.653 0.211; C -2.496 1.049 0.197; C 0.847 0.953 2.499; C -1.124 -0.659 2.485; C 1.322 -1.633 1.812; C 0.755 -0.892 -3.492; C 2.285 -2.767 -2.887; C 2.265 -0.759 -1.462; C 0.307 -2.361 -1.477; C 1.372 -1.657 -2.318; H 0.094 -0.087 -3.153; H 1.544 -0.444 -4.116; H 0.165 -1.572 -4.126; H 2.757 -3.353 -2.083; H 1.702 -3.456 -3.520; H 3.081 -2.329 -3.510; H 2.981 -0.221 -2.103; H 2.835 -1.355 -0.732; H -0.357 -2.951 -2.127; H 0.772 -3.042 -0.747"}}}, "doubts": ["Some of these results are doubtful; see the notes after them."], "notes_on_the_results": {"doubts": ["The crystal wasn't fully relaxed, and has a force of 0.04 eV/Å."]}, "run_times": ["r²SCAN single point on a molecule, to choose its spin, in VASP (31 atoms): 117 s on 16 vCPUs (AMD EPYC).", "rev-vdW-DF2 relaxation of a crystal and its cell in VASP, 5 runs (372 atoms): 15,128 to 36,495 s each on 32 vCPUs (AMD EPYC).", "a crystal's relaxation in VASP, with no result as it passed its time limit: 54,004 s on 32 vCPUs (Intel Xeon).", "rev-vdW-DF2 relaxation of a crystal and its cell in VASP (372 atoms): 19,336 s on 60 vCPUs (Intel Xeon).", "single points on a crystal, up to r²SCAN+rVV10, in VASP (372 atoms): 7,513 s on 32 vCPUs (AMD EPYC).", "rev-vdW-DF2 single point on a molecule in its crystal's shape, in VASP, 3 runs (31 atoms): 158 to 230 s each on 16 vCPUs (AMD EPYC, Intel Xeon).", "a search of a molecule's shapes, with the learned potential OrbMol-v2 (31 atoms): 73 s on 8 vCPUs (Intel Xeon).", "rev-vdW-DF2 relaxation of a molecule in VASP, 2 runs (31 atoms): 1,722 to 1,795 s each on 16 vCPUs (AMD EPYC).", "single points on a molecule, up to r²SCAN+rVV10, in VASP (31 atoms): 678 s on 16 vCPUs (AMD EPYC).", "single points on a molecule, up to PBE0, in VASP (31 atoms): 479 s on 16 vCPUs (Intel Xeon)."]}